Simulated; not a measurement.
{"formula": "Ca3Mn2Ge3O12", "space_group": "I4_1/a", "property": "effective masses", "method": {"name": "r²SCAN+U without spin–orbit coupling or phonons, as the bare bands' conductivity masses, averaged over each edge's carriers at 300 K", "program": "The DFT code and BoltzTraP2 26.3.1"}, "notes": ["A carrier's mass is the harmonic mean over directions.", "The distance to the next band is the least at one k-point, among the states within 0.1 eV of the edge.", "The moments are held in their order, which a real crystal may have lost at 300 K. Another order, even of nearly the same energy, can halve or double a heavy mass.", "Values are capped at 50 mₑ. A heavier mass is only rough, and the interpolation's noise can make it far too light.", "These masses can depend strongly on the U, and with the same U two codes differed by a quarter in one of our tests. Real carriers in such a crystal may hop as small polarons, which are left out.", "Coordinates of k are in the reciprocal axes of the conventional cell.", "The remaining notes are on the crystal's structure and ground state.", "In our tests on oxides, the gap in r²SCAN with a U missed measured ones by 0.5 eV on average, and was about as often too wide as too narrow.", "r²SCAN+U can choose the wrong magnetic order, or give one to a crystal that really has none."], "caution": "Some of these results are doubtful; see the notes after them.", "structure": {"origin_choice": 2, "cell": {"a": 12.323, "c": 12.368}, "sites": [["Ca", "8e", 0, 0.25, 0.3722], ["Ca", "16f", 0.1251, 0.0027, 0.7503], ["Mn", "8c", 0, 0, 0], ["Mn", "8d", 0, 0, 0.5], ["Ge", "4a", 0, 0.25, 0.125], ["Ge", "4b", 0, 0.25, 0.625], ["Ge", "16f", 0.1251, 0.4962, 0.7583], ["O", "16f", 0.0321, 0.4459, 0.8564], ["O", "16f", 0.0357, 0.0501, 0.3377], ["O", "16f", 0.0482, 0.1492, 0.0358], ["O", "16f", 0.0521, 0.3467, 0.5326], ["O", "16f", 0.1438, 0.0373, 0.5455], ["O", "16f", 0.1623, 0.4696, 0.0599]], "relaxed_in": "r²SCAN+U (U = 1.7 eV on Mn)", "starting_structure": "a measured one from the Crystallography Open Database"}, "values": {"electron_mass_mₑ": 13, "electron_masses_by_direction_mₑ": {"in the ab plane": 9.1, "along c": "over 50"}, "electron_density_of_states_mass_mₑ": 11, "effective_density_of_conduction_states_at_300_K_per_cm3": 8.8e+20, "conduction_bottom_at": "zone-boundary point k = (0, 0, 1)", "distance_to_the_next_conduction_band_of_its_spin_eV": 0.0, "hole_mass_mₑ": 24, "hole_masses_by_direction_mₑ": {"in the ab plane": 21, "along c": 37}, "hole_density_of_states_mass_mₑ": 14, "effective_density_of_valence_states_at_300_K_per_cm3": 1.3e+21, "valence_top_at": "Γ", "distance_to_the_next_valence_band_of_its_spin_eV": 0.0}, "ground_state": {"method": "r²SCAN+U", "program": "dft", "energy_above_hull_meV_per_atom": 0, "magnetic_order": "antiferromagnetic"}, "notes_on_the_results": {"notes": ["The conduction band comes within 0.02 eV of its bottom at Γ too.", "Electrons, whose edge lies at the zone-boundary point k = (0, 0, 1): 9.09 mₑ in the ab plane and 65 along c, with a harmonic mean of 12.7. Their band comes within 0.02 eV of that edge at Γ, where the gap counts as direct. Their density-of-states mass, with all bands and valleys, is 10.7 mₑ. At the edge's own wavevector, the next band of its spin lies 0.04 eV higher. Among the states within 0.1 eV of the edge, that vertical distance falls to zero.", "The gap of these bands, 1.36 eV, is well under HSE06's, 2.87, but HSE06 can overstate the gaps of such compounds, so either may be the nearer."], "on_the_method": {"known_error": "We have no test on magnets or on bands as narrow as its electrons' and holes', whose masses depend strongly on the functional and the U, and whose real carriers often hop as small polarons."}}, "run_times": {"this_property": ["r²SCAN+U single point with band energies, 8 runs (80 atoms, 45 k-points, spin-polarised): from 87 s (bands at 10 k-points) to 8.4 min (bands at 160 k-points) on 16 vCPUs (AMD EPYC), summing to 50 min.", "BoltzTraP2, band interpolation and Boltzmann transport (80 atoms, 16 bands, 272 irreducible k-points): 9 s on 4 vCPUs (AMD EPYC).", "Together these used 13 vCPU-hours."]}}